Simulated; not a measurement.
{"formula": "In2Se2S", "space_group": "C2/m", "property": "doping limits", "method": {"name": "r²SCAN+rVV10 supercells of the charged native defects, at one k-point, corrected for their size, and set against HSE06's band edges", "program": "VASP 6.6.1, with our DFT code for the band edges and the permittivity, and pydefect 0.10.1 for the correction", "known_error": "Where two crystals' limits differed by 0.75 eV or more, the one with the lower value had reached the higher measured carrier density in 26 of 26 p-type pairs, mostly against three oxides, and 36 of 47 n-type ones, and in wide gaps the limits can be too hopeful by 0.7 eV or more."}, "notes": ["The limits are from vacancies of In, Se and S; interstitial In, Se and S; the antisites S on In, Se on In, In on S and In on Se. Net charges are in brackets, with any spin. With its electrons paired, each is taken at its usual charges, or, if it has none, at growing charges of both signs, up to one that is too great for it, and beyond 4 only as far as its ions' full charges lead. Unpaired electrons are tried where one of those states has a level for them. A listed state needn't be the defect's stable one anywhere in the gap, and at a high charge may include carriers that the host traps beside it. The supercell has 50 atoms, and its images lie 10.4 Å apart. There, at one mean-value k-point, away from Γ, VASP relaxed 71 defect structures with PBEsol, and then, with r²SCAN+rVV10, each defect's best at each charge that it held. A relaxation stops, often at its first step in the second functional, once it is predicted to gain under 4 meV more in the first or 8 meV in the second, and that gain is counted. One that runs out of steps may have up to 50 meV left. The size correction (after Kumagai and Oba) uses a static permittivity of 8.2 to 15.2 by axis.", "A limit is the Fermi level at which the first of these native defects costs nothing, and says nothing of whether a dopant dissolves or is shallow.", "The remaining notes are on the crystal's structure and ground state.", "The gap in r²SCAN+rVV10 is typically 20 to 30% too narrow, by our tests."], "caution": "Some of these results are doubtful; see the notes after them.", "values": {"host_band_gap_eV": 1.99, "p_type_limit_above_valence_band_eV": null, "n_type_limit_below_conduction_band_eV": null, "growth_for_these_limits": "the best for each doping"}, "structure": {"cell": {"a": 20.118, "b": 3.967, "c": 6.797, "beta": 88.14}, "sites": [["In", "4i", 0.1189, 0, 0.4444], ["In", "4i", 0.3357, 0, -0.0011], ["Se", "4i", 0.1009, 0, 0.8141], ["Se", "4i", 0.4396, 0, 0.7226], ["S", "4i", 0.2209, 0, 0.2099]], "relaxed_in": "r²SCAN+rVV10", "starting_structure": "a calculated one from the Alexandria database"}, "ground_state": {"method": "r²SCAN+rVV10", "program": "our DFT code", "energy_above_hull_meV_per_atom": 45, "magnetic_order": "none"}, "notes_on_the_results": {"notes": ["The perfect crystal gains by a distortion that a defect or a carrier set off in another calculation, so it is probably unstable at 0 K, and these numbers are for the undistorted form.", "Aligned by the mean electrostatic potential, HSE06's valence-band top lies 0.28 eV below r²SCAN+rVV10's, and its conduction-band bottom 0.16 eV above r²SCAN+rVV10's, whose gap is 1.55 eV with the supercell's settings. The chemical potentials are bounded by the crystal's competing phases, calculated in our DFT code with r²SCAN+rVV10 at 0 K. Any lower form of its own formula is ignored. These energies put the crystal 45 meV per atom above its competing phases of other formulas, so it is taken as level with them, which narrows the chemical potentials' range or fixes them.", "p-type limit: not settled, since the whole cell rearranged around In on Se (5+), which might pin first. The structures that did settle put it at 0.52 eV or more, counted from the valence-band top into the gap. With the Fermi level at that value, interstitial In (3+) costs nothing. This is with chemical potentials, counted from the elements at 0 K, of −1.69 eV for In, 0.00 eV for Se and −0.16 eV for S, in equilibrium with elemental Se, solid In₂S₃ from the Materials Project and solid In₂Se₃ (structure by analogy). The limit depends on how stable solid In₂Se₃ really is, for which only a predicted structure was used.", "In that growth, with the Fermi level at the valence-band top, the formation energies, in the order in which the donors would pin it, are −1.56 eV for interstitial In (3+), −0.82 eV for interstitial In (4+, spin 1/2), −0.34 eV for interstitial In (2+, spin 1/2), −0.26 eV for In on S (3+), −0.14 eV for the S vacancy (2+), −0.02 eV for Se on In (+), 0.21 eV for In on S (4+, spin 1/2), 0.29 eV for the Se vacancy (2+), 0.76 eV for In on S (5+), 0.69 eV for In on Se (3+), 0.92 eV for S on In (2+, spin 1/2), 1.48 eV for S on In (3+), 0.52 eV for S on In (+), 1.04 eV for In on S (2+, spin 1/2), 1.39 eV for In on Se (2+, spin 1/2), 0.70 eV for interstitial In (+), 1.52 eV for the S vacancy (+, spin 1/2) and 1.85 eV for In on Se (+). Where a defect costs more at a greater charge, by these energies it never takes that charge with the Fermi level in the gap. For the Se vacancy (+) and In on S (+) there is only a rough estimate from PBEsol, by which each would pin the Fermi level later. Interstitial In (3+) has 3 S at 2.46 Å and 1 Se at 2.65 Å, and one In atom has moved 0.8 Å away from it.", "n-type limit: not settled, since the whole cell rearranged around one form of the Se vacancy (2−), In on S (−) and one form of In on S (3−), which might pin first. The structures that did settle put it at −0.21 eV or more, counted from the conduction-band bottom into the gap. Only with the Fermi level at that value would the In vacancy (3−) cost nothing. This is with chemical potentials, counted from the elements at 0 K, of −0.56 eV for In, −0.75 eV for Se and −0.92 eV for S, in equilibrium with solid In₂S₃ from the Materials Project, solid In₂Se₃ (structure by analogy) and solid InSe from the Materials Project. The limit depends on how stable solid In₂Se₃ really is, for which only a predicted structure was used.", "In that growth, with the Fermi level at the conduction-band bottom, the formation energies, in the order in which the acceptors would pin it, are 0.64 eV for the In vacancy (3−), 0.82 eV for the S vacancy (2−), 1.00 eV for interstitial S (2−), 1.13 eV for interstitial Se (2−), 1.18 eV for the Se vacancy (2−), 1.38 eV for the In vacancy (2−, spin 1/2), 2.31 eV for In on S (3−), 2.72 eV for In on Se (3−), 2.19 eV for In on S (2−, spin 1/2), 2.22 eV for In on Se (2−, spin 1/2), 1.16 eV for the S vacancy (−, spin 1/2), 1.24 eV for the Se vacancy (−, spin 1/2), 1.74 eV for interstitial Se (−, spin 1/2), 1.88 eV for interstitial S (−, spin 1/2) and 2.39 eV for In on Se (−). Where a defect costs more at a greater charge, by these energies it never takes that charge with the Fermi level in the gap. For a lower form of In on Se (−) there is only a rough estimate from PBEsol, by which it would pin the Fermi level later. Around the In vacancy (3−), its 3 nearest S (at first 2.68 to 2.71 Å away) move by up to 0.7 Å outwards, and its 3 nearest Se (at first 2.70 to 2.77 Å away) move by up to 0.4 Å inwards.", "Se on In (3+) and Se on In (2+) are left out, since each doesn't hold that charge here, and takes electrons from the valence band or from distant atoms. Whether a defect holds a charge was tested only in PBEsol or r²SCAN, so a state that is left out might be held with the Fermi level between r²SCAN's band edge and HSE06's. A hole or an electron in a wide orbital that is made of a band's own states is taken to move with that band's edge from r²SCAN to HSE06. The formation energies above include that change, which is 0.28 eV for interstitial In (4+, spin 1/2), 0.55 eV for S on In (3+), 0.28 eV for S on In (2+, spin 1/2), 0.33 eV for In on Se (−) and 0.16 eV for In on Se (2−, spin 1/2).", "The remaining notes are on the crystal's structure and ground state.", "The crystal's relaxation moved far from the starting structure."]}, "run_times": {"this_property": ["Our DFT code, r²SCAN single point, 2 runs (10 atoms): 8 s (36 k-points) and 16 s (144 k-points) on 4 vCPUs (AMD EPYC).", "Our DFT code, r²SCAN single point with band energies (10 atoms, 36 k-points, bands at 99 k-points): 9 s on 16 vCPUs (AMD EPYC).", "Our DFT code, r²SCAN single point with band energies, 2 runs (10 atoms, 36 k-points): 8 s (bands at 15 k-points) and 17 s (bands at 59 k-points) on 4 vCPUs (AMD EPYC).", "Our DFT code, HSE06 single point with band energies (10 atoms, 36 k-points, bands at 6 k-points): 94 s on 16 vCPUs (Intel Xeon).", "Our DFT code, r²SCAN single point with band energies (10 atoms, 100 k-points, bands at 4 k-points): 13 s on 4 vCPUs (Intel Xeon).", "Our DFT code, r²SCAN DFPT Γ-point phonons, permittivity and Born charges with their ground state (10 atoms, 60 k-points, 240-point k-mesh for the density and further k-points of its own for the field's response): 96 s on 16 vCPUs (Intel Xeon).", "pydefect, finite-size charge corrections, 105 runs: 2 to 4 s each on 4 vCPUs (AMD EPYC), summing to 4.7 min.", "Its runs, timed or not, include those on the perfect crystal, and any on an element, but not those behind its hull of competing phases."]}}